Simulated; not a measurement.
{"material": "Al₃Sc(111) on Ta₂Si(101) (CuAl₂ structure)", "family": "metal films on silicides and a germanide", "design": {"metal": "Al3Sc(111)", "substrate": "Ta2Si(101)"}, "interface": "Al₃Sc(111) on Ta₂Si(101) (CuAl₂ structure)", "metal_structure": "L1₂", "model": "A clean film on a clean face, at 0 K. It is strained to a common cell with at least six of its atoms to a layer, and never to a smaller one or a multiple of that, even where the two lattices match, so it usually meets the face at many different sites. The work of adhesion is the work to part them, or twice the metal's surface energy if that is less. The contact angle follows from it by the Young–Dupré equation.", "method": "r²SCAN+rVV10 with PAW at 450 eV, in the DFT code. The learned potential PET-MAD searched for the face's reconstruction and the film's placing, and DFT relaxed the lowest that it found, with the ceramic's lower half held and the film's outer layers rigid. There is no dipole correction. Each material's crystal and surface energy, and an insulator's band edges, were calculated once beforehand, and aren't among this design's timed runs.", "check_against_measurements": {"summary": "No measurement of wetting was found for these crystals, so the values are unchecked. On insulating oxides and halides, the same method's changes were 0.73 J/m² off, against 0.84 for predicting none.", "properties": {}}, "warnings": ["The film is perfectly ordered, and none of its elements is let gather at a face. Its contact angle is only formal."], "work_of_adhesion_J_per_m2": 3.0, "work_to_part_J_per_m2": 3.28, "work_to_part_before_sides_relax_J_per_m2": 3.95, "work_to_part_by_PET_MAD_J_per_m2": 2.87, "given_back_as_sides_relax_J_per_m2": {"film": 0.5, "ceramic": 0.16}, "contact_angle_degrees": 0, "metal_surface_energy_J_per_m2": 1.5, "ceramic_surface_energy_mean_of_both_faces_J_per_m2": 3.06, "first_layer_above_highest_ceramic_atom_angstrom": 1.98, "first_layer_to_nearest_ceramic_atom": {"Al–Ta": {"least_angstrom": 2.59, "mean_angstrom": 2.76, "film_atoms": 15, "film_atoms_near_the_least": 15, "near_means_within_angstrom": 0.35}, "Al–Si": {"least_angstrom": 2.56, "mean_angstrom": 2.85, "film_atoms": 15, "film_atoms_near_the_least": 11, "near_means_within_angstrom": 0.35}, "Sc–Ta": {"least_angstrom": 2.79, "mean_angstrom": 2.93, "film_atoms": 5, "film_atoms_near_the_least": 4, "near_means_within_angstrom": 0.35}, "Sc–Si": {"least_angstrom": 2.71, "mean_angstrom": 2.9, "film_atoms": 5, "film_atoms_near_the_least": 4, "near_means_within_angstrom": 0.35}}, "in_the_top_angstrom_of_a_cell_of_the_bare_face": "1 Si and 2 Ta", "area_angstrom2": 146.8, "film_principal_strains": [0.0533, -0.0328], "angle_as_laid_between_film_shortest_in_plane_bond_and_face_shortest_repeat_degrees": 19.4, "k_mesh": [3, 2, 1], "crystals": ["Ta₂Si is indexed in I4/mcm, with a = 6.153 Å, c = 5.041 Å, as DFT relaxed it. It started from the Materials Project's entry mp-2783, which PET-MAD relaxed first.", "Al₃Sc is indexed in Pm-3m, with a = 4.079 Å, as DFT relaxed it. It started from the Materials Project's entry mp-2121, which PET-MAD relaxed first."], "structure_relaxed_by_PET_MAD": {"cell_angstrom": [[10.056, 0.0, 0.0], [-3.79, 14.601, 0.0], [0.0, 0.0, 30.43]], "elements": ["Ta", "Ta", "Ta", "Ta", "Ta", "Ta", "Si", "Si", "Si", "Si", "Si", "Si", "Ta", "Ta", "Ta", "Ta", "Ta", "Ta", "Ta", "Ta", "Ta", "Ta", "Ta", "Ta", "Si", "Si", "Si", "Si", "Si", "Si", "Ta", "Ta", "Ta", "Ta", "Ta", "Ta", "Ta", "Ta", "Ta", "Ta", "Ta", "Ta", "Si", "Si", "Si", "Si", "Si", "Si", "Ta", "Ta", "Ta", "Ta", "Ta", "Ta", "Ta", "Ta", "Ta", "Ta", "Ta", "Ta", "Si", "Si", "Si", "Si", "Si", "Si", "Ta", "Ta", "Ta", "Ta", "Ta", "Ta", "Ta", "Ta", "Ta", "Ta", "Ta", "Ta", "Si", "Si", "Si", "Si", "Si", "Si", "Ta", "Ta", "Ta", "Ta", "Ta", "Ta", "Ta", "Ta", "Ta", "Ta", "Ta", "Ta", "Si", "Si", "Si", "Si", "Si", "Si", "Ta", "Ta", "Ta", "Ta", "Ta", "Ta", "Al", "Al", "Al", "Al", "Al", "Al", "Al", "Al", "Al", "Al", "Al", "Al", "Al", "Al", "Al", "Sc", "Sc", "Sc", "Sc", "Sc", "Al", "Al", "Al", "Al", "Al", "Al", "Al", "Al", "Al", "Al", "Al", "Al", "Al", "Al", "Al", "Sc", "Sc", "Sc", "Sc", "Sc", "Al", "Al", "Al", "Al", "Al", "Al", "Al", "Al", "Al", "Al", "Al", "Al", "Al", "Al", "Al", "Sc", "Sc", "Sc", "Sc", "Sc", "Al", "Al", "Al", "Al", "Al", "Al", "Al", "Al", "Al", "Al", "Al", "Al", "Al", "Al", "Al", "Sc", "Sc", "Sc", "Sc", "Sc"], "positions_angstrom": [[-0.745, 3.185, 5.583], [-2.009, 8.052, 5.583], [-3.272, 12.919, 5.583], [4.283, 3.185, 5.583], [3.02, 8.052, 5.583], [1.756, 12.919, 5.583], [1.822, 2.457, 5.5], [0.559, 7.324, 5.5], [-0.704, 12.191, 5.5], [6.85, 2.457, 5.5], [5.587, 7.324, 5.5], [4.324, 12.191, 5.5], [3.151, 0.211, 6.112], [1.888, 5.078, 6.112], [0.624, 9.945, 6.112], [8.179, 0.211, 6.112], [6.916, 5.078, 6.112], [5.652, 9.945, 6.112], [0.558, 0.839, 7.254], [-0.705, 5.706, 7.254], [-1.968, 10.573, 7.254], [5.586, 0.839, 7.254], [4.323, 5.706, 7.254], [3.06, 10.573, 7.254], [0.638, 3.444, 7.668], [-0.626, 8.31, 7.668], [-1.889, 13.177, 7.668], [5.666, 3.444, 7.668], [4.403, 8.31, 7.668], [3.139, 13.177, 7.668], [3.126, 2.754, 7.96], [1.862, 7.62, 7.96], [0.599, 12.487, 7.96], [8.154, 2.754, 7.96], [6.89, 7.62, 7.96], [5.627, 12.487, 7.96], [3.117, 0.24, 9.278], [1.854, 5.107, 9.278], [0.59, 9.974, 9.278], [8.145, 0.24, 9.278], [6.882, 5.107, 9.278], [5.618, 9.974, 9.278], [-0.665, 4.405, 9.57], [-1.928, 9.272, 9.57], [-3.192, 14.139, 9.57], [4.363, 4.405, 9.57], [3.1, 9.272, 9.57], [1.836, 14.139, 9.57], [0.628, 2.134, 9.935], [-0.636, 7.001, 9.935], [-1.899, 11.867, 9.935], [5.656, 2.134, 9.935], [4.392, 7.001, 9.935], [3.129, 11.867, 9.935], [3.066, 2.753, 11.188], [1.814, 7.608, 11.199], [0.536, 12.48, 11.171], [8.09, 2.75, 11.19], [6.84, 7.611, 11.182], [5.563, 12.484, 11.161], [4.376, 0.486, 11.564], [3.143, 5.361, 11.573], [1.856, 10.211, 11.556], [9.401, 0.491, 11.554], [8.174, 5.361, 11.564], [6.887, 10.219, 11.541], [0.628, 4.647, 11.905], [-0.661, 9.494, 11.892], [-1.937, 14.377, 11.892], [5.65, 4.646, 11.909], [4.368, 9.494, 11.889], [3.09, 14.373, 11.894], [0.606, 2.156, 13.139], [-0.573, 7.034, 13.177], [-1.907, 11.887, 13.104], [5.64, 2.154, 13.15], [4.444, 7.024, 13.175], [3.11, 11.88, 13.104], [3.098, 1.43, 13.477], [1.907, 6.327, 13.522], [0.577, 11.169, 13.458], [8.125, 1.422, 13.502], [6.936, 6.323, 13.481], [5.605, 11.169, 13.437], [3.226, 4.056, 13.863], [1.987, 8.946, 13.872], [0.639, 13.77, 13.854], [8.249, 4.038, 13.842], [7.02, 8.939, 13.82], [5.663, 13.77, 13.815], [0.606, 4.704, 15.125], [-0.574, 9.547, 15.209], [-1.988, 14.388, 15.141], [5.658, 4.724, 15.123], [4.428, 9.509, 15.151], [3.052, 14.373, 15.18], [1.917, 2.438, 15.445], [0.812, 7.339, 15.613], [-0.689, 12.176, 15.499], [6.932, 2.435, 15.491], [5.82, 7.308, 15.535], [4.348, 12.108, 15.412], [4.406, 1.745, 15.664], [3.333, 6.556, 15.707], [1.838, 11.52, 15.639], [9.493, 1.822, 15.683], [8.348, 6.596, 15.637], [6.886, 11.55, 15.584], [4.654, 8.108, 17.76], [9.617, 5.334, 17.746], [5.597, 13.89, 16.715], [10.003, 10.88, 17.71], [10.832, 17.057, 18.144], [14.637, 5.206, 17.829], [5.608, 17.304, 18.168], [5.165, 10.915, 17.638], [9.55, 8.117, 17.791], [10.745, 13.89, 16.86], [12.115, 6.579, 17.996], [7.099, 3.958, 17.524], [13.122, 12.781, 17.737], [7.15, 9.126, 16.765], [8.503, 15.525, 17.652], [7.057, 6.639, 18.093], [12.098, 3.792, 17.803], [7.889, 12.706, 17.967], [12.289, 9.349, 17.461], [3.262, 15.639, 17.879], [8.23, 8.16, 20.251], [13.005, 5.207, 20.245], [8.806, 14.031, 20.236], [3.484, 11.056, 20.066], [4.005, 16.868, 20.306], [8.072, 5.161, 20.213], [9.05, 16.909, 20.214], [8.514, 11.056, 20.2], [13.218, 8.186, 20.17], [3.741, 13.951, 20.182], [5.5, 6.701, 20.27], [10.484, 3.798, 20.286], [6.098, 12.493, 20.193], [10.881, 9.626, 20.126], [11.469, 15.471, 20.246], [10.605, 6.731, 20.261], [5.45, 3.852, 20.274], [11.136, 12.533, 20.03], [5.866, 9.573, 20.157], [6.404, 15.406, 20.094], [6.335, 5.205, 22.574], [7.325, 16.885, 22.574], [6.83, 11.045, 22.574], [11.61, 8.125, 22.574], [12.106, 13.965, 22.574], [6.582, 8.125, 22.574], [11.363, 5.205, 22.574], [7.078, 13.965, 22.574], [11.858, 11.045, 22.574], [2.297, 16.885, 22.574], [8.973, 6.665, 22.574], [13.753, 3.744, 22.574], [9.468, 12.505, 22.574], [4.192, 9.585, 22.574], [4.687, 15.425, 22.574], [14.001, 6.665, 22.574], [8.725, 3.745, 22.574], [4.44, 12.505, 22.574], [9.22, 9.585, 22.574], [9.716, 15.425, 22.574], [4.906, 8.125, 24.93], [9.687, 5.205, 24.93], [5.402, 13.965, 24.93], [10.182, 11.045, 24.93], [10.677, 16.885, 24.93], [14.715, 5.205, 24.93], [5.649, 16.885, 24.93], [5.154, 11.045, 24.93], [9.934, 8.125, 24.93], [10.43, 13.965, 24.93], [12.325, 6.665, 24.93], [7.049, 3.745, 24.93], [12.82, 12.505, 24.93], [7.544, 9.585, 24.93], [8.04, 15.425, 24.93], [7.297, 6.665, 24.93], [12.077, 3.744, 24.93], [7.792, 12.505, 24.93], [12.572, 9.585, 24.93], [3.011, 15.425, 24.93]]}, "structure_relaxed_by_DFT": {"cell_angstrom": [[10.056, 0.0, 0.0], [-3.79, 14.601, 0.0], [0.0, 0.0, 30.43]], "elements": ["Ta", "Ta", "Ta", "Ta", "Ta", "Ta", "Si", "Si", "Si", "Si", "Si", "Si", "Ta", "Ta", "Ta", "Ta", "Ta", "Ta", "Ta", "Ta", "Ta", "Ta", "Ta", "Ta", "Si", "Si", "Si", "Si", "Si", "Si", "Ta", "Ta", "Ta", "Ta", "Ta", "Ta", "Ta", "Ta", "Ta", "Ta", "Ta", "Ta", "Si", "Si", "Si", "Si", "Si", "Si", "Ta", "Ta", "Ta", "Ta", "Ta", "Ta", "Ta", "Ta", "Ta", "Ta", "Ta", "Ta", "Si", "Si", "Si", "Si", "Si", "Si", "Ta", "Ta", "Ta", "Ta", "Ta", "Ta", "Ta", "Ta", "Ta", "Ta", "Ta", "Ta", "Si", "Si", "Si", "Si", "Si", "Si", "Ta", "Ta", "Ta", "Ta", "Ta", "Ta", "Ta", "Ta", "Ta", "Ta", "Ta", "Ta", "Si", "Si", "Si", "Si", "Si", "Si", "Ta", "Ta", "Ta", "Ta", "Ta", "Ta", "Al", "Al", "Al", "Al", "Al", "Al", "Al", "Al", "Al", "Al", "Al", "Al", "Al", "Al", "Al", "Sc", "Sc", "Sc", "Sc", "Sc", "Al", "Al", "Al", "Al", "Al", "Al", "Al", "Al", "Al", "Al", "Al", "Al", "Al", "Al", "Al", "Sc", "Sc", "Sc", "Sc", "Sc", "Al", "Al", "Al", "Al", "Al", "Al", "Al", "Al", "Al", "Al", "Al", "Al", "Al", "Al", "Al", "Sc", "Sc", "Sc", "Sc", "Sc", "Al", "Al", "Al", "Al", "Al", "Al", "Al", "Al", "Al", "Al", "Al", "Al", "Al", "Al", "Al", "Sc", "Sc", "Sc", "Sc", "Sc"], "positions_angstrom": [[-0.745, 3.185, 5.583], [-2.009, 8.052, 5.583], [-3.272, 12.919, 5.583], [4.283, 3.185, 5.583], [3.02, 8.052, 5.583], [1.756, 12.919, 5.583], [1.822, 2.457, 5.5], [0.559, 7.324, 5.5], [-0.704, 12.191, 5.5], [6.85, 2.457, 5.5], [5.587, 7.324, 5.5], [4.324, 12.191, 5.5], [3.151, 0.211, 6.112], [1.888, 5.078, 6.112], [0.624, 9.945, 6.112], [8.179, 0.211, 6.112], [6.916, 5.078, 6.112], [5.652, 9.945, 6.112], [0.558, 0.839, 7.254], [-0.705, 5.706, 7.254], [-1.968, 10.573, 7.254], [5.586, 0.839, 7.254], [4.323, 5.706, 7.254], [3.06, 10.573, 7.254], [0.638, 3.444, 7.668], [-0.626, 8.31, 7.668], [-1.889, 13.177, 7.668], [5.666, 3.444, 7.668], [4.403, 8.31, 7.668], [3.139, 13.177, 7.668], [3.126, 2.754, 7.96], [1.862, 7.62, 7.96], [0.599, 12.487, 7.96], [8.154, 2.754, 7.96], [6.89, 7.62, 7.96], [5.627, 12.487, 7.96], [3.117, 0.24, 9.278], [1.854, 5.107, 9.278], [0.59, 9.974, 9.278], [8.145, 0.24, 9.278], [6.882, 5.107, 9.278], [5.618, 9.974, 9.278], [-0.665, 4.405, 9.57], [-1.928, 9.272, 9.57], [-3.192, 14.139, 9.57], [4.363, 4.405, 9.57], [3.1, 9.272, 9.57], [1.836, 14.139, 9.57], [0.628, 2.134, 9.935], [-0.636, 7.001, 9.935], [-1.899, 11.867, 9.935], [5.656, 2.134, 9.935], [4.392, 7.001, 9.935], [3.129, 11.867, 9.935], [3.105, 2.764, 11.209], [1.854, 7.617, 11.219], [0.572, 12.49, 11.188], [8.133, 2.758, 11.207], [6.873, 7.618, 11.193], [5.6, 12.492, 11.177], [4.381, 0.491, 11.561], [3.15, 5.369, 11.58], [1.857, 10.215, 11.549], [9.406, 0.491, 11.556], [8.179, 5.366, 11.564], [6.886, 10.22, 11.546], [0.636, 4.684, 11.881], [-0.66, 9.532, 11.865], [-1.929, 14.408, 11.871], [5.652, 4.683, 11.878], [4.366, 9.524, 11.86], [3.093, 14.409, 11.867], [0.588, 2.149, 13.15], [-0.582, 7.034, 13.17], [-1.932, 11.879, 13.132], [5.625, 2.153, 13.158], [4.447, 7.025, 13.194], [3.078, 11.882, 13.122], [3.086, 1.44, 13.485], [1.909, 6.342, 13.528], [0.552, 11.179, 13.459], [8.105, 1.434, 13.506], [6.939, 6.336, 13.478], [5.574, 11.182, 13.44], [3.212, 4.063, 13.874], [1.96, 8.971, 13.868], [0.619, 13.774, 13.843], [8.235, 4.04, 13.833], [6.984, 8.959, 13.836], [5.624, 13.778, 13.823], [0.597, 4.728, 15.116], [-0.594, 9.553, 15.2], [-1.994, 14.392, 15.135], [5.678, 4.763, 15.134], [4.401, 9.535, 15.151], [3.041, 14.402, 15.185], [1.898, 2.448, 15.444], [0.811, 7.362, 15.604], [-0.704, 12.178, 15.506], [6.915, 2.465, 15.509], [5.821, 7.338, 15.553], [4.318, 12.123, 15.423], [4.4, 1.712, 15.659], [3.32, 6.605, 15.695], [1.829, 11.478, 15.632], [9.479, 1.785, 15.662], [8.34, 6.642, 15.613], [6.859, 11.56, 15.578], [4.659, 8.13, 17.768], [9.591, 5.341, 17.728], [5.58, 13.894, 16.766], [9.975, 10.864, 17.712], [10.771, 17.019, 18.149], [14.609, 5.203, 17.805], [5.589, 17.297, 18.132], [5.177, 10.968, 17.654], [9.565, 8.115, 17.788], [10.726, 13.883, 16.879], [12.097, 6.596, 17.967], [7.01, 3.945, 17.619], [13.118, 12.772, 17.732], [7.158, 9.174, 16.829], [8.394, 15.536, 17.631], [7.044, 6.641, 18.079], [12.077, 3.802, 17.784], [7.885, 12.694, 17.978], [12.324, 9.418, 17.59], [3.209, 15.638, 17.881], [8.213, 8.168, 20.24], [12.99, 5.222, 20.229], [8.794, 14.047, 20.241], [3.47, 11.075, 20.103], [3.986, 16.895, 20.292], [8.038, 5.178, 20.22], [9.011, 16.914, 20.212], [8.496, 11.071, 20.214], [13.2, 8.174, 20.18], [3.718, 13.952, 20.181], [5.495, 6.706, 20.264], [10.452, 3.804, 20.27], [6.084, 12.492, 20.202], [10.858, 9.622, 20.157], [11.444, 15.469, 20.261], [10.583, 6.725, 20.228], [5.408, 3.844, 20.256], [11.105, 12.524, 19.97], [5.848, 9.574, 20.102], [6.376, 15.408, 20.058], [6.322, 5.222, 22.564], [7.312, 16.902, 22.564], [6.817, 11.062, 22.564], [11.598, 8.142, 22.564], [12.093, 13.982, 22.564], [6.57, 8.142, 22.564], [11.35, 5.222, 22.564], [7.065, 13.982, 22.564], [11.845, 11.062, 22.564], [2.284, 16.902, 22.564], [8.96, 6.682, 22.564], [13.74, 3.761, 22.564], [9.455, 12.522, 22.564], [4.179, 9.602, 22.564], [4.675, 15.442, 22.564], [13.988, 6.682, 22.564], [8.712, 3.762, 22.564], [4.427, 12.522, 22.564], [9.208, 9.602, 22.564], [9.703, 15.442, 22.564], [4.894, 8.142, 24.919], [9.674, 5.222, 24.919], [5.389, 13.982, 24.919], [10.169, 11.062, 24.919], [10.665, 16.902, 24.919], [14.702, 5.222, 24.919], [5.636, 16.902, 24.919], [5.141, 11.062, 24.919], [9.922, 8.142, 24.919], [10.417, 13.982, 24.919], [12.312, 6.682, 24.919], [7.036, 3.762, 24.919], [12.807, 12.522, 24.919], [7.531, 9.602, 24.919], [8.027, 15.442, 24.919], [7.284, 6.682, 24.919], [12.064, 3.761, 24.919], [7.779, 12.522, 24.919], [12.56, 9.602, 24.919], [2.999, 15.442, 24.919]]}, "work_of_adhesion_is_capped": "The calculated work to part is larger than the metal's own work of cohesion, so the work of adhesion is the latter. The work to part is the interface's, and a margin of under about 0.1 J/m² doesn't settle which would break first.", "run_times": ["search of a film's placings with PET-MAD (188 atoms): 222 s on 16 vCPUs (AMD EPYC).", "r²SCAN+rVV10 relaxation of a slab, 5 runs (80 to 188 atoms): 50 to 887 s each on 16 vCPUs (AMD EPYC, Intel Xeon)."]}